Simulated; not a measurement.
{"formula": "Ho2Au2Sn", "space_group": "P4_2/mnm", "property": "surface energy and work function", "of": {"face": "(0 0 1)", "terminations": ["half a plane of Au, with Sn at 0.18 Å beneath it as cut", "half a plane of Au, with 2 Ho at 1.68 Å beneath it as cut"]}, "method": {"name": "r²SCAN on a slab", "program": "our DFT code", "known_error": "In our r²SCAN tests, work functions were 0.2 eV too low on average and up to 0.7 (37 faces of 16 crystals), and five elements' mean surface energies within 21% of measurement; compounds' are untested."}, "notes": ["The surface stress is rough: in our test on one face of a metal, it went from 0.8 to 1.9 N/m with the mesh and the thickness.", "The cut leaves half of one plane on each side, and a face that ends in a whole plane can have very different values.", "The cut breaks 19.6 Ho–Au (2.90 to 3.05 Å), 13.1 Ho–Sn (3.42 to 3.48 Å), 6.5 Ho–Ho (3.74 Å), 3.3 Au–Sn (3.08 Å) and 1.6 Au–Au (3.37 Å) bonds per nm², for the two new faces together.", "The slab's two sides differ, so its energy and stress are their means, and any pair of numbers is in the order of the terminations.", "The slab is bare and stoichiometric. A learned potential (PET-OMat) chose its cut and starting positions, from which r²SCAN relaxed it, with its middle held. A reconstruction may have been missed, and no other thickness was tried.", "The values leave out spin–orbit coupling.", "The remaining notes are on the crystal's structure and ground state.", "Ho is calculated as trivalent, with its 4f electrons held in the core, so their moment and levels are left out. Its PAW file is pslibrary's, regenerated with an added f projector that was set by agreement with VASP.", "The ground state's values with spin–orbit coupling are our DFT code's without it, plus the changes that VASP finds in r²SCAN, since our DFT code can't add it with our PAW files that hold 4f electrons in the core."], "caution": "The crystal's structure or ground state is in some doubt; see the notes after the results.", "structure": {"cell": {"a": 7.822, "c": 7.454}, "sites": [["Ho", "4f", 0.1591, 0.1591, 0], ["Ho", "4g", 0.3185, 0.6815, 0], ["Au", "8j", 0.3722, 0.3722, 0.2258], ["Sn", "4d", 0, 0.5, 0.25]], "relaxed_in": "r²SCAN", "starting_structure": "a calculated one from the Materials Project", "slab": {"atoms": 80, "thickness_A": 14.9, "surface_cell": {"a": 7.82, "b": 15.64, "gamma": 90.0}}}, "values": {"mean_surface_energy_J_per_m2": 1.35, "work_function_eV": [4.41, 3.44], "mean_tensile_surface_stress_averaged_over_directions_N_per_m": 0.8, "outer_atoms_move_out_from_slab_middle_A": [{"Au": -0.23}, {"Au": 0.13}]}, "ground_state": {"method": "r²SCAN", "program": "our DFT code", "energy_above_hull_meV_per_atom": 39, "magnetic_order_without_4f_moments": "none"}, "notes_on_the_results": {"notes": ["Another cut of this face gives 1.38 J/m², as the mean of its two sides.", "Another cut of this face gives 1.33 J/m².", "The remaining notes are on the crystal's structure and ground state.", "Learned potentials relaxed some other structures of this formula and put them higher, and DFT didn't calculate them, so one may still be lower."]}, "run_times": {"this_property": ["The learned potential PET-OMat, first guess at the structure, which DFT may not use (20 atoms): 15 s on 4 vCPUs (AMD EPYC).", "The learned potential PET-OMat, screening and relaxations of candidate slabs, 3 runs (at most 112 atoms): from 99 s (1 face) to 5.6 min (14 faces) on 16 vCPUs (AMD EPYC), summing to 8.9 min.", "Our DFT code, r²SCAN relaxation in a fixed cell, 7 runs (cell with vacuum): from 56 s (40 atoms, 25 k-points, 6 steps) to 10 min (80 atoms, 15 k-points, 5 steps) on 16 vCPUs, summing to 32 min.", "Our DFT code, r²SCAN single point, 12 runs: from 38 s (20 atoms, 441 k-points) to 6.5 min (80 atoms, 28 k-points, cell with vacuum) on 16 vCPUs, summing to 29 min.", "Together these used 19 vCPU-hours.", "These runs were for 7 cuts of its faces together."]}}